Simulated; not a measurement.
{"formula": "Na2SiN2", "space_group": "Pbcn", "property": "effective masses", "method": {"name": "r²SCAN without spin–orbit coupling or phonons, as the bare bands' conductivity masses, averaged over each edge's carriers at 300 K", "program": "The DFT code and BoltzTraP2 26.3.1", "known_error": "In our tests against HSE06 with spin–orbit coupling, r²SCAN's mean masses were 8% off for the electrons of 12 semiconductors and 13% off for the holes of nine, which were mostly too light."}, "notes": ["A carrier's mass is the harmonic mean over directions.", "The distance to the next band is the least at one k-point, among the states within 0.1 eV of the edge.", "Coordinates of k are in the reciprocal axes of the conventional cell.", "The remaining notes are on the crystal's structure and ground state.", "The gap in r²SCAN is typically 20 to 30% too narrow, by our tests."], "values": {"electron_mass_mₑ": 0.39, "electron_masses_by_direction_mₑ": {"along c": 0.34, "along b": 0.39, "along a": 0.47}, "electron_density_of_states_mass_mₑ": 0.39, "effective_density_of_conduction_states_at_300_K_per_cm3": 6.1e+18, "conduction_bottom_at": "Γ", "distance_to_the_next_conduction_band_eV": 1.57, "hole_mass_mₑ": 2.1, "hole_masses_by_direction_mₑ": {"along c": 0.95, "along b": 3.0, "along a": 38}, "hole_density_of_states_mass_mₑ": 5.2, "effective_density_of_valence_states_at_300_K_per_cm3": 3e+20, "valence_top_at": "near k = (0, 0.44, 0)", "distance_to_the_next_valence_band_eV": 0.0}, "structure": {"cell": {"a": 9.374, "b": 5.479, "c": 4.826}, "sites": [["Na", "8d", 0.1572, 0.113, 0.0438], ["Si", "4c", 0, 0.5058, 0.25], ["N", "8d", 0.0925, 0.3254, 0.4971]], "relaxed_in": "r²SCAN", "starting_structure": "a calculated one from the Alexandria database"}, "ground_state": {"method": "r²SCAN", "program": "dft", "energy_above_hull_meV_per_atom": 0, "magnetic_order": "none"}, "run_times": {"this_property": ["r²SCAN single point with band energies, 6 runs (20 atoms, 48 k-points): from 9 s (bands at 67 k-points) to 20 s (bands at 320 k-points) on 16 vCPUs (Intel Xeon), summing to 81 s.", "r²SCAN single point with band energies (20 atoms, 48 k-points, bands at 1 k-point): 13 s on 4 vCPUs (Intel Xeon).", "BoltzTraP2, band interpolation and Boltzmann transport (20 atoms, 3 bands, 497 irreducible k-points): 17 s on 4 vCPUs (AMD EPYC).", "Together these used 24 vCPU-minutes."]}}